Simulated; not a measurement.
{"formula": "Cd2GeO4", "space_group": "Pnma", "property": "relaxed structure and ground state", "method": {"name": "MS2", "program": "VASP 6.6.1", "in_general": "The crystal is relaxed with density functional theory in VASP, a plane-wave PAW code, using MS2, a meta-GGA functional, with spin. DFT starts from a learned potential's guess (PET-MAD or PET-OMat) where that lies near the starting structure, and from the starting structure too where the guess goes far. A few collinear magnetic orders are tried wherever a moment survives, and the relaxation keeps the starting symmetry unless such an order lowers it. All this is at 0 K, for perfectly ordered crystals, without zero-point energy, spin–orbit coupling, a Hubbard U or long-range dispersion forces. VASP gives the energies, forces and stresses, and our own optimiser moves the atoms and the cell, with the stress corrected for the finite cutoff. In our tests, runs on one structure settled in states up to 0.17 eV per atom apart, and volumes were up to 8% too small."}, "structure": {"cell": {"a": 11.198, "b": 6.581, "c": 5.219}, "sites": [["Cd", "4a", 0, 0, 0], ["Cd", "4c", 0.2204, 0.25, 0.4893], ["Ge", "4c", 0.4022, 0.25, 0.9327], ["O", "4c", 0.0478, 0.25, 0.7104], ["O", "4c", 0.4033, 0.25, 0.2681], ["O", "8d", 0.165, 0.5381, 0.2785]], "relaxed_in": "MS2", "starting_structure": "a measured one from the Crystallography Open Database", "before_relaxation": {"space_group": "Pnma", "cell": {"a": 11.12, "b": 6.57, "c": 5.19}, "sites": [["Cd", "4a", 0, 0, 0], ["Cd", "4c", 0.221, 0.25, 0.478], ["Ge", "4c", 0.4, 0.25, 0.93], ["O", "4c", 0.041, 0.25, 0.706], ["O", "4c", 0.4, 0.25, 0.254], ["O", "8d", 0.164, 0.528, 0.276]]}}, "values": {"volume_Å3_per_atom": 13.74, "density_g_per_cm3": 6.24, "formation_energy_eV_per_atom": -1.423, "band_gap_eV": 1.34, "least_direct_gap_eV": 1.34, "magnetic_order": "none"}, "measured": ["Measured at an unlisted temperature: a = 11.120 Å, b = 6.570 Å and c = 5.190 Å (Kristallografiya 17, 217, 1972; COD 1525661). The relaxed volume is 1.4% larger. In the measured cell, the relaxed fractional coordinates put every atom within 0.09 Å of its measured place."], "notes_on_the_results": {"notes": ["Relaxed Cd₂GeO₄: space group Pnma, 28 atoms in the primitive cell, 13.74 Å³ per atom, 6.24 g/cm³", "Neighbours: Cd1 has 6 O (2 at 2.30, 2 at 2.31 and 2 at 2.36 Å) [CdO₆ octahedron, angles 73 to 107°]. Cd2 has 6 O at 2.25 to 2.42 Å [CdO₆ octahedron, angles 70 to 113°]. Ge has 4 O (1 at 1.75, 2 at 1.78 and 1 at 1.79 Å) [GeO₄ tetrahedron, angles 101 to 117°]. O1 has 1 Ge at 1.79 Å and 3 Cd (1 at 2.25 and 2 at 2.30 Å). O2 has 1 Ge at 1.75 Å and 3 Cd (2 at 2.31 and 1 at 2.35 Å). O3 has 1 Ge at 1.78 Å and 3 Cd (1 at 2.28, 1 at 2.36 and 1 at 2.42 Å). The shortest Cd–Ge distance is 3.00 Å and Cd–Cd 3.29 Å.", "Formation energy: −1.423 eV per atom, from hcp Cd (space group P6_3/mmc), Ge (space group Fd-3m) and O₂ molecules.", "Magnetism: no moments survive from a start with parallel spins.", "Band gap (MS2): 1.34 eV, direct, at Γ."]}, "run_times": {"this_calculation": ["The learned potential PET-MAD, first guess at the structure, which DFT may not use (28 atoms): 11 s on 4 vCPUs (AMD EPYC).", "VASP, MS2 single point, 2 runs (28 atoms): 5.3 min (18 k-points, spin-polarised, light settings) and 8.3 min (60 k-points) on 16 vCPUs.", "The learned potential PET-OMat, finite-difference Hessian to precondition DFT's relaxation (28 atoms): 12 s on 4 vCPUs (AMD EPYC).", "VASP, MS2 relaxation (28 atoms, 18 k-points, 5 steps): 20 min on 16 vCPUs (AMD EPYC).", "VASP, MS2 single point with band energies (28 atoms, 24 k-points, bands at 58 k-points): 13 min on 16 vCPUs (Intel Xeon).", "Together these used 13 vCPU-hours."]}}